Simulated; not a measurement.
{"formula": "Cs2PdI2Cl2", "space_group": "Cmmm", "property": "refractive index and optical absorption", "method": {"name": "r²SCAN+rVV10 by independent particles, moved to HSE06's gap, without excitons, local fields, phonons or spin–orbit coupling", "program": "dft", "known_error": "In our tests on 54 crystals with direct gaps over 1.2 eV, it missed the refractive index measured below the gap by 3% on average, while Abbe numbers were about a quarter too high, and absorption near the edge was often only half the measured."}, "notes": ["If p, d or f levels of I form a band edge, spin–orbit coupling mixes them, which can brighten a weak or forbidden transition, though not one that parity forbids, and can shrink the spread between polarisations.", "The onsets share the error of HSE06's gap. We have no test on such crystals, and in our tests on nine compounds of Pd, Pt or Ir without moments, none an oxide, fluoride or chloride, HSE06 missed the measured gap by 0.3 eV on average, either way.", "Coordinates of k are in the reciprocal axes of the conventional cell.", "The remaining notes are on the crystal's structure and ground state.", "In our tests on compounds of Rh, Ir, Pd, Pt or Au with oxygen or a halogen, the gap in r²SCAN+rVV10 was typically 30 to 50% narrower than HSE06's, which may itself be too wide.", "With spin–orbit coupling a gap in r²SCAN+rVV10 is usually too narrow, so it needn't be nearer the real one than the gap without."], "caution": "Some of these results are doubtful; see the notes after them.", "structure": {"cell": {"a": 9.458, "b": 12.024, "c": 4.876}, "sites": [["Cs", "4e", 0.25, 0.25, 0], ["Pd", "2c", 0.5, 0, 0.5], ["I", "4h", 0.2199, 0, 0.5], ["Cl", "4j", 0, 0.3069, 0.5]], "relaxed_in": "r²SCAN+rVV10", "starting_structure": "a calculated one from the Open Quantum Materials Database"}, "values": {"refractive_index_at_long_wavelengths": 1.92, "electronic_permittivity": 3.68, "refractive_index_at_589_nm": 2.05, "refractive_index_at_589_nm_by_polarisation": {"along a": 2.4, "along b": 1.95, "along c": 1.74}, "birefringence_at_long_wavelengths": 0.437, "birefringence_at_589_nm": 0.661, "abbe_number": null, "onset_of_direct_absorption_at_1_per_μm_eV": 2.98, "onset_above_band_gap_eV": 0.83, "onset_of_direct_absorption_at_10_per_μm_eV": 3.1, "direct_absorption_at_589_nm_per_μm": 0, "efficiency_of_an_ideal_solar_cell_0.5_μm_thick_by_direct_absorption_percent": 4.4}, "ground_state": {"method": "r²SCAN+rVV10", "program": "dft", "energy_above_hull_meV_per_atom": 44, "magnetic_order": "none"}, "notes_on_the_results": {"notes": ["Every transition is moved up by 0.93 eV, which makes the least direct gap 2.16 eV, as in HSE06. That is also its band gap.", "The transition across r²SCAN+rVV10's least direct gap, at the zone-boundary point k = (0, 1, 0), is forbidden or nearly so: its Kane energy 2|p|²/m is under 0.01 eV. The first transition at that point whose mean Kane energy is 1 eV or more lies 1.00 eV higher.", "Direct absorption that is under 1 per μm, but can still matter in a thick piece, begins at the least direct gap of 2.16 eV.", "Some polarisation reaches 1 per μm at 2.88 eV, and at 5.32 eV all of them do, a spread of 2.44 eV. By axis, it is first reached at 2.88 eV along a, 3.00 eV along b and 5.32 eV along c. In between, the strongest absorption falls back to 0.81 per μm, at 4.56 eV.", "Up to 9 eV, the mean ε₂, smoothed by 0.1 eV, has peaks of 5.5 at 3.3 eV, 2.7 at 5.9 eV and 4.2 at 8.3 eV.", "The mean index rises by 0.1561 from 656 to 486 nm, for an Abbe number of 6.7, which doesn't count, since the crystal absorbs at or near those wavelengths.", "Sunlight (AM1.5G) offers 11.4 mA/cm² above the band gap of 2.16 eV, of which a film 500 nm thick on a mirror, with no reflection at its front, absorbs 2.6. With only the radiative loss of a perfect absorber with that gap, a film's efficiency would be 4.4%.", "Spin–orbit coupling, which is left out, narrows the least direct gap by 0.17 eV, and may move the onsets by as much. The absorption at 589 nm could then be much stronger."]}, "run_times": {"this_property": ["HSE06 single point with band energies (7 atoms, 54 k-points, bands at 4 k-points): 22 s on 16 vCPUs (Intel Xeon).", "r²SCAN+rVV10 single point with independent-particle optics (7 atoms, 54 k-points, 94 bands, k·p interpolation between the k-points): 1.7 min on 4 vCPUs (Intel Xeon).", "r²SCAN+rVV10 single point with independent-particle optics (7 atoms, 54 k-points, 1 k-point for the optics, 18 empty bands): 31 s on 4 vCPUs (Intel Xeon).", "Together these used 15 vCPU-minutes."]}}